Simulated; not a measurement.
{"film": "amorphous In–Ga–Zn oxide (In:Ga:Zn = 1:3:2)", "defect": "one added H", "method": "Plane-wave PAW DFT in VASP 6.6.1, with the potentials In_d, Ga_d_GW, Zn, O and H, at 450 eV, in a periodic amorphous cell of about 72 metal atoms, made self-consistent at the one k-point (¼, ¼, ¼). Each run begins with a rough one in PBEsol, which in a charged cell gives a BRMIX warning, as it starts from neutral atoms. Every run is a single point at a structure that r²SCAN relaxed in our DFT code, in a cell that a learned potential had quenched. A defect's structure is a minimum from a search about one site. It needn't be the lowest there, nor its charge the stable one. The cell has one defect for about 100 O, and a uniform background cancels any charge. Its O are matched to the perfect film's by the least movement, which also names any vacant site, and a distance from the defect is from the nearest of that site and its H. r²SCAN and LAK are meta-GGAs, and HSE06 is a screened hybrid. A shift is a core electron's binding energy, as XPS sees it, less its element's mean in the perfect cell. An initial-state shift has no hole, and is that of the depth of r²SCAN's 1s level, for the metals too. A shift with the hole comes from the cost in total energy of taking an electron from one atom's O 1s, In 3d, Ga 2p or Zn 2p shell and out of the cell, while the valence electrons relax, without spin, and the atoms and the other core electrons are held. That cost less the 1s level's depth is set against its mean over eight O, or two atoms of that metal, drawn at random from the perfect cell, and the difference is added to the initial-state shift. A defect's cell is aligned with the perfect one on the levels of the half of the atoms that lie furthest from the defect. The atoms described are any hydroxyl's O, the nearest metal to any H on metal and, where electrons are trapped, the nearby metal or pair of metals whose spheres gain most s electrons in r²SCAN. Beside an H, those must also match the metals that hold the electrons in our DFT code. If that leaves no O or no metal, the most changed one is added, which is that within 4 Å whose 1s level the defect moves most, up or down. In, Ga and Zn count as bonded to O within 2.65, 2.35 and 2.5 Å, and to H within 2.45, 2.2 and 2.25, and H to O within 1.3.", "film's_making": "The film is modelled by 8 cubic, periodic and stoichiometric cells of 168 atoms, with no surface and no hydrogen of their own. A learned potential cooled each from a melt, at 10 K/ps from 1,900 to 700 K, at no pressure. r²SCAN relaxed the cells to zero pressure, though a cube keeps a shear stress of about 1 GPa, and aged them: it put a vacancy (neutral, and +2) or a proton at each O, or a hydride beside each metal atom, relaxed, undid that and relaxed again, and kept any form that was over 0.04 eV lower with no O–O or metal–metal bond. A wider search can still find lower ones. A sputtered or ALD film isn't made so, and its structure may differ.", "known_errors": "An initial-state shift can have the wrong sign beside a defect: in our first 450 or so defects, r²SCAN's hole added 0.4 to 1.0 eV at a hydroxyl, and took 0.3 to 1.0 eV from a metal with trapped electrons, 0.2 ± 0.1 from a hydride's metal and 0.1 ± 0.2 from an O beside a vacancy. Beside a charged defect that was alone, with no free carriers, the shifts would be roughly 0.2 eV higher for each positive charge and lower for each negative one, which can be 100% of them, and that isn't added. The few drawn atoms leave the zero of the shifts with a hole unsure by about 0.04 eV, or 8% of a shift of 0.5 eV. In five defects' cells, a cutoff of 600 eV or four k-points moved r²SCAN's shifts by at most 0.01 eV, or 2% of their mean size. Between gases, such shifts were within about 5% of those of PySCF with all electrons, though each metal had only two or three gases. No larger cell was tried, and no second code has repeated a film.", "lab_check": "Against hydroxyls' measured O 1s shifts in eight crystalline hydroxides and oxyhydroxides, r²SCAN's were 14% (0.16 eV) off on average, mostly too small, which passes our bar of 25%. LAK's and HSE06's were 12% off. In amorphous InGaZnO₄, ZnGa₂O₄ and ZnAl₂O₄, seven separations of O 1s from a metal's line, less the same in that metal's own oxide, were 92% (0.23 eV) off in r²SCAN, which misses that bar, though the sources themselves scatter by 0.1 to 0.3 eV. The shifts of metal–metal bonds in GaSe and InSe had the right sign and were 33% too small, but are too few for a test. No shift at a vacancy or a hydride was checked.", "series": "XPS shifts: added H atoms in amorphous In–Ga–Zn oxide (In:Ga:Zn = 1:3:2)", "cell": {"name": "cell 7, site 116", "atoms_with_no_defect": "In12 Ga36 Zn24 O96", "side_Å": 12.93, "film's_density_g/cm³": 5.48}, "charge": "−1", "hydrogen_is": "H on metal", "atoms_within_4_Å_of_the_defect_or_described_below,_by_their_numbers_in_this_cell,_xyz_in_Å": "H 168: 0.00 0.00 0.00; Zn 63: 0.94 -0.50 1.48; In 4: -1.45 1.17 0.62; O 116: 0.07 1.23 2.09; O 160: -0.25 -2.43 -0.62; Zn 65: 1.11 0.70 -2.23; O 157: -0.62 -0.01 -2.56; O 154: 2.13 1.41 -0.81; O 74: -2.49 -0.79 0.79; Ga 18: -1.40 -2.28 0.82; Ga 22: -1.08 -1.74 -2.10; O 89: -0.20 -2.01 2.19; O 85: -0.50 3.06 0.04; O 83: 2.92 -0.71 1.07; Zn 55: 0.88 2.92 1.42; Zn 50: 3.34 -0.16 -0.78; O 119: -3.37 1.35 -0.48; O 110: 2.69 -0.66 -2.67; Ga 30: -3.76 -0.54 -0.64; O 156: -2.92 -1.77 -1.84; O 114: 1.81 -0.26 3.46", "about_this_form": ["This form came from a search for H on metal, which usually isn't the lowest at this charge: in r²SCAN a hydroxyl beside a metal–metal bond is often lower."], "atoms": [{"line": "O 1s of atom 116", "is": "the most changed O within 4 Å", "neighbours_(and_how_many_O_each_metal_has)": "Zn at 1.99 Å (4 O), Zn at 2.03 Å (4 O), In at 2.11 Å (5 O), In at 2.12 Å (5 O)", "from_the_defect_Å": 2.42, "in_the_perfect_film": "Zn at 1.97 Å (4 O), Zn at 2.03 Å (4 O), In at 2.08 Å (5 O), In at 2.26 Å (5 O)", "moved_from_there_Å": 0.43, "initial-state_shift_in_r²SCAN_eV": -0.54, "of_which_the_change_from_the_perfect_film_eV": -0.71, "shift_with_the_hole_eV": {"r²SCAN": -0.83, "LAK": -0.88, "HSE06": -0.86}}, {"line": "Zn 2p of atom 63", "is": "the nearest metal to an H on metal", "neighbours": "O at 2.02, 2.03, 2.03 and 2.17 Å; H at 1.83 Å; nearest metal Zn at 2.96 Å", "from_the_defect_Å": 1.83, "in_the_perfect_film": "O at 1.94, 1.96, 1.97 and 2.06 Å; nearest metal Zn at 2.96 Å", "moved_from_there_Å": 0.33, "initial-state_shift_in_r²SCAN_eV": 0.16, "of_which_the_change_from_the_perfect_film_eV": -0.18, "shift_with_the_hole_eV": {"r²SCAN": -0.06, "LAK": -0.04, "HSE06": -0.08}}], "other_atoms_within_4_Å": {"columns": "the atom (and its neighbours), its distance from the defect in Å, its initial-state shift in r²SCAN, and the change in that from the perfect film, in eV", "rows": ["In 4 (5 O and 1 H, was 5 O) 1.97 -0.07 -0.23", "O 160 (InGa2) 2.52 -0.06 -0.26", "Zn 65 (4 O) 2.59 0.15 -0.09", "O 157 (Ga2Zn) 2.63 0.22 -0.21", "O 154 (InZn2) 2.68 -0.28 -0.37", "O 74 (InGa2) 2.73 -0.20 -0.32", "Ga 18 (4 O) 2.80 -0.37 -0.16", "Ga 22 (4 O) 2.93 0.04 -0.07", "O 89 (Ga2Zn) 2.98 -0.29 -0.22", "O 85 (InGaZn) 3.10 -0.23 -0.24", "O 83 (GaZn3) 3.19 0.33 -0.24", "Zn 55 (4 O) 3.36 0.26 -0.05", "Zn 50 (4 O) 3.43 -0.01 -0.17", "O 119 (InGa2Zn) 3.66 0.19 -0.10", "O 110 (InGaZn2) 3.84 0.48 -0.12", "Ga 30 (5 O) 3.85 -0.04 -0.08", "O 156 (Ga3) 3.88 0.16 0.00", "O 114 (InGaZn2) 3.91 -0.21 -0.27"]}, "initial-state_shifts_in_r²SCAN_of_the_cell's_96_O": {"mean_change_from_the_perfect_film_of_the_12_within_4_Å_eV": -0.26, "greatest_eV": {"here": 0.95, "at_the_same_sites_in_the_perfect_film": 0.91}, "number_over_+0.8_eV": {"here": 1, "at_the_same_sites_in_the_perfect_film": 1}}, "rough_addition_to_the_shifts_beside_the_defect_if_it_were_alone,_with_no_background_or_free_carriers,_as_a_point_charge_in_the_film's_calculated_static_permittivity_eV": -0.23, "mean_seconds_for_one_hole_on_16_vCPUs,_with_the_last_two_starting_from_r²SCAN's_orbitals": {"the start in PBEsol": 318, "r²SCAN": 513, "LAK": 437, "HSE06": 3012}, "run_times": ["r²SCAN ground state, with core levels and field gradients, in VASP, 2 runs (168 to 169 atoms): 778 to 849 s each on 16 vCPUs (Intel Xeon).", "single points with a core hole in r²SCAN, then LAK, then HSE06, in VASP, 2 runs (169 atoms): 3,502 to 5,063 s each on 16 vCPUs (Intel Xeon).", "LAK ground state, with core levels and field gradients, in VASP (169 atoms): 792 s on 16 vCPUs (Intel Xeon).", "HSE06 ground state, with core levels and field gradients, in VASP (169 atoms): 3,285 s on 16 vCPUs (AMD EPYC)."]}